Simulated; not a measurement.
{"material": "Si₀.₃₄₃₇₅Ge₀.₆₅₆₂₅/Si₀.₈₇₅Sn₀.₁₂₅ on Si₀.₂₅Ge₀.₇₅(001)", "family": "junctions of silicon, germanium and tin", "design": {"substrate": "Si0.25Ge0.75", "face": "001", "first": "Si0.34375Ge0.65625", "second": "Si0.875Sn0.125"}, "junction": "Si₀.₃₄₃₇₅Ge₀.₆₅₆₂₅/Si₀.₈₇₅Sn₀.₁₂₅ on Si₀.₂₅Ge₀.₇₅(001)", "substrate": "Si0.25Ge0.75", "face": "001", "method": "VASP. Each layer is strained to the substrate's lattice and relaxed in r²SCAN+rVV10. Its band edges are HSE06's, plus the shift that spin–orbit coupling gives the valence edge in r²SCAN. A superlattice of the two, relaxed in r²SCAN, lines them up. An alloy's conduction edge is the centre of its lowest unfolded valley. Its valence edge comes from the centre of its cell's three top levels, split again by the standard three-band formula, with its parents' calculated splitting under this strain and the cell's own strength of spin–orbit coupling.", "check_against_measurements": {"summary": "Against 19 measured junctions on (001), the barrier for holes missed by 0.10 eV on average, which passed narrowly. Most were measured by only one laboratory each, 17 have pure silicon as one side, and only three differ in tin, by up to 10%. The four barriers for electrons all join silicon to alloys with at most 35% germanium, so those in germanium-rich or tin alloys are unchecked, as are junctions of germanium with its tin alloys, the (110) face and the gaps.", "properties": {"barrier for holes": {"bar": "met", "least_change_taken_as_resolved": "0.2 eV"}, "barrier for electrons": {"bar": "missed, with only four measured junctions against the six needed, though those were 0.05 eV off on average", "least_change_taken_as_resolved": "0.2 eV"}}}, "limits": "The atoms are at rest and the interfaces abrupt. Each layer is taken as coherent and uniform, whether or not it could be grown so. This method's gaps are mostly too small, by up to about 0.3 eV in cubic III–V compounds, 0.5 in cubic II–VI ones and 0.9 in ZnO, so it can close a narrow gap that is really open. Against the centre of the top levels in cells of 256 atoms, in r²SCAN without spin–orbit coupling, an alloy's valence edge was mostly within 0.04 eV, but up to 0.12 too low in alloys of very unlike anions, whose highest, partly localised level lay up to 0.18 above it. The small cell also mixes the valleys, so the conduction edge can lie 0.3 eV above the cell's lowest level, and is then uncertain by about 0.1.", "definition": "A barrier is the step in energy that a carrier meets in passing from the first layer into the second, as the mean of the superlattice's two interfaces. For electrons it is the second layer's conduction edge less the first's, and for holes the first layer's valence edge less the second's.", "barriers_eV": {"HSE06": {"electrons": -0.31, "holes": 0.185}, "HSE06 with spin–orbit coupling": {"electrons": -0.31, "holes": 0.192}}, "alignment_as_calculated": "of type II, with electrons in the second layer and holes in the first, whose edges lie 0.58 eV apart, though its smaller barrier is near enough to zero for the method's error to change the type", "first_layer": {"material": "Si0.34375Ge0.65625", "cell": "one special quasirandom structure of 32 atoms", "unstrained_a_by_Vegards_law_A": 5.575, "mean_strain_in_plane_percent": 0.38, "strain_along_growth_axis_percent": -0.46, "mean_tensile_stress_in_plane_GPa": 0.8, "mean_bond_lengths_A": {"Ge–Ge": 2.442, "Si–Ge": 2.405, "Si–Si": 2.367}, "band_gap_eV": {"HSE06": 0.942, "HSE06 with spin–orbit coupling": 0.886}, "HSE06_valleys_above_conduction_edge_eV": {"Δ": [0.11, 0.11, 0.0], "X": [0.22, 0.22, 0.12], "L": [0.27, 0.25, 0.24, 0.26], "Γ": [0.97]}, "splitting_of_top_two_valence_bands_from_its_parents_under_this_strain_eV": 0.035, "small_cells_own_highest_level_above_the_valence_edge_eV": -0.001, "structure_before_relaxing": {"cell_A": [[7.914, 0.0, 0.0], [0.0, 7.914, 0.0], [0.0, 0.0, 11.111]], "symbols": ["Ge", "Ge", "Ge", "Si", "Si", "Ge", "Ge", "Ge", "Ge", "Ge", "Si", "Ge", "Si", "Si", "Si", "Ge", "Ge", "Ge", "Ge", "Ge", "Si", "Si", "Ge", "Ge", "Ge", "Si", "Si", "Ge", "Ge", "Ge", "Si", "Ge"], "positions_A": [[0.0, 0.0, 0.694], [1.978, 0.0, 2.083], [1.978, 1.978, 3.472], [0.0, 1.978, 4.861], [0.0, 0.0, 6.25], [1.978, 0.0, 7.639], [1.978, 1.978, 9.027], [0.0, 1.978, 10.416], [0.0, 3.957, 0.694], [1.978, 3.957, 2.083], [1.978, 5.935, 3.472], [0.0, 5.935, 4.861], [0.0, 3.957, 6.25], [1.978, 3.957, 7.639], [1.978, 5.935, 9.027], [0.0, 5.935, 10.416], [3.957, 0.0, 0.694], [5.935, 0.0, 2.083], [5.935, 1.978, 3.472], [3.957, 1.978, 4.861], [3.957, 0.0, 6.25], [5.935, 0.0, 7.639], [5.935, 1.978, 9.027], [3.957, 1.978, 10.416], [3.957, 3.957, 0.694], [5.935, 3.957, 2.083], [5.935, 5.935, 3.472], [3.957, 5.935, 4.861], [3.957, 3.957, 6.25], [5.935, 3.957, 7.639], [5.935, 5.935, 9.027], [3.957, 5.935, 10.416]]}, "structure_after_relaxing": {"cell_A": [[7.914, 0.0, 0.0], [0.0, 7.914, 0.0], [0.0, 0.0, 11.099]], "symbols": ["Ge", "Ge", "Ge", "Si", "Si", "Ge", "Ge", "Ge", "Ge", "Ge", "Si", "Ge", "Si", "Si", "Si", "Ge", "Ge", "Ge", "Ge", "Ge", "Si", "Si", "Ge", "Ge", "Ge", "Si", "Si", "Ge", "Ge", "Ge", "Si", "Ge"], "positions_A": [[0.004, -0.017, 0.687], [1.971, -0.029, 2.109], [1.949, 1.97, 3.515], [-0.004, 1.981, 4.916], [-0.027, 0.009, 6.237], [1.975, -0.026, 7.597], [1.974, 2.006, 8.986], [-0.005, 1.98, 10.407], [-0.031, 3.976, 0.711], [1.975, 3.984, 2.115], [1.974, 5.942, 3.493], [-0.003, 5.931, 4.861], [0.024, 3.946, 6.243], [1.948, 3.984, 7.618], [1.97, 5.911, 8.978], [-0.004, 5.935, 10.347], [3.953, -0.014, 0.692], [5.943, -0.028, 2.108], [5.967, 2.006, 3.493], [3.962, 1.956, 4.896], [3.985, -0.016, 6.257], [5.94, -0.027, 7.596], [5.938, 1.948, 8.979], [3.961, 1.984, 10.402], [3.988, 3.971, 0.717], [5.939, 3.985, 2.115], [5.941, 5.911, 3.472], [3.962, 5.959, 4.838], [3.931, 3.973, 6.264], [5.965, 3.983, 7.618], [5.943, 5.963, 8.972], [3.96, 5.93, 10.341]]}}, "second_layer": {"material": "Si0.875Sn0.125", "cell": "one special quasirandom structure of 32 atoms", "unstrained_a_by_Vegards_law_A": 5.569, "mean_strain_in_plane_percent": 0.48, "strain_along_growth_axis_percent": -0.49, "mean_tensile_stress_in_plane_GPa": 0.9, "mean_bond_lengths_A": {"Si–Si": 2.378, "Si–Sn": 2.54, "Sn–Sn": 2.696}, "band_gap_eV": {"HSE06": 0.817, "HSE06 with spin–orbit coupling": 0.768}, "HSE06_valleys_above_conduction_edge_eV": {"Δ": [0.15, 0.15, 0.0], "X": [0.2, 0.24, 0.06], "L": [0.84, 0.82, 0.84, 0.83], "Γ": [1.83]}, "splitting_of_top_two_valence_bands_from_its_parents_under_this_strain_eV": 0.044, "small_cells_own_highest_level_above_the_valence_edge_eV": 0.029, "structure_before_relaxing": {"cell_A": [[7.914, 0.0, 0.0], [0.0, 7.914, 0.0], [0.0, 0.0, 11.087]], "symbols": ["Si", "Si", "Si", "Si", "Si", "Si", "Si", "Si", "Si", "Si", "Si", "Si", "Si", "Si", "Si", "Si", "Si", "Si", "Si", "Sn", "Si", "Sn", "Si", "Sn", "Si", "Si", "Si", "Si", "Si", "Si", "Sn", "Si"], "positions_A": [[0.0, 0.0, 0.693], [1.978, 0.0, 2.079], [1.978, 1.978, 3.465], [0.0, 1.978, 4.851], [0.0, 0.0, 6.237], [1.978, 0.0, 7.623], [1.978, 1.978, 9.009], [0.0, 1.978, 10.395], [0.0, 3.957, 0.693], [1.978, 3.957, 2.079], [1.978, 5.935, 3.465], [0.0, 5.935, 4.851], [0.0, 3.957, 6.237], [1.978, 3.957, 7.623], [1.978, 5.935, 9.009], [0.0, 5.935, 10.395], [3.957, 0.0, 0.693], [5.935, 0.0, 2.079], [5.935, 1.978, 3.465], [3.957, 1.978, 4.851], [3.957, 0.0, 6.237], [5.935, 0.0, 7.623], [5.935, 1.978, 9.009], [3.957, 1.978, 10.395], [3.957, 3.957, 0.693], [5.935, 3.957, 2.079], [5.935, 5.935, 3.465], [3.957, 5.935, 4.851], [3.957, 3.957, 6.237], [5.935, 3.957, 7.623], [5.935, 5.935, 9.009], [3.957, 5.935, 10.395]]}, "structure_after_relaxing": {"cell_A": [[7.914, 0.0, 0.0], [0.0, 7.914, 0.0], [0.0, 0.0, 11.083]], "symbols": ["Si", "Si", "Si", "Si", "Si", "Si", "Si", "Si", "Si", "Si", "Si", "Si", "Si", "Si", "Si", "Si", "Si", "Si", "Si", "Sn", "Si", "Sn", "Si", "Sn", "Si", "Si", "Si", "Si", "Si", "Si", "Sn", "Si"], "positions_A": [[0.022, 0.002, 0.693], [1.942, -0.017, 2.106], [1.864, 1.993, 3.343], [0.04, 1.993, 4.788], [0.132, -0.009, 6.078], [1.927, -0.04, 7.615], [1.868, 1.977, 8.901], [0.03, 2.006, 10.402], [0.042, 3.968, 0.717], [1.943, 3.97, 2.105], [1.957, 5.911, 3.463], [0.021, 5.916, 4.814], [0.026, 3.964, 6.176], [1.944, 3.99, 7.622], [1.948, 5.931, 9.04], [0.132, 5.928, 10.516], [3.937, -0.086, 0.82], [5.974, -0.038, 2.079], [6.052, 1.975, 3.369], [3.924, 1.989, 4.799], [3.81, -0.115, 6.211], [5.968, 0.067, 7.519], [6.062, 2.105, 8.992], [3.943, 1.998, 10.405], [3.922, 4.049, 0.844], [5.975, 3.992, 2.082], [5.958, 5.934, 3.491], [3.934, 5.906, 4.829], [3.942, 4.047, 6.307], [5.979, 3.905, 7.522], [5.939, 5.834, 9.15], [3.809, 5.924, 10.531]]}}, "superlattice_before_relaxing": {"cell_A": [[7.914, 0.0, 0.0], [0.0, 7.914, 0.0], [0.0, 0.0, 33.273]], "symbols": ["Ge", "Ge", "Ge", "Si", "Si", "Ge", "Ge", "Ge", "Ge", "Ge", "Si", "Ge", "Si", "Si", "Si", "Ge", "Ge", "Ge", "Ge", "Ge", "Si", "Si", "Ge", "Ge", "Ge", "Si", "Si", "Ge", "Ge", "Ge", "Si", "Ge", "Ge", "Ge", "Ge", "Si", "Ge", "Ge", "Si", "Ge", "Ge", "Ge", "Ge", "Ge", "Ge", "Si", "Si", "Ge", "Si", "Si", "Si", "Si", "Si", "Si", "Si", "Si", "Si", "Si", "Si", "Si", "Si", "Si", "Si", "Si", "Si", "Si", "Si", "Sn", "Si", "Sn", "Si", "Sn", "Si", "Si", "Si", "Si", "Si", "Si", "Sn", "Si", "Si", "Si", "Si", "Si", "Si", "Si", "Si", "Si", "Si", "Si", "Si", "Sn", "Si", "Si", "Si", "Si"], "positions_A": [[0.004, 7.897, 0.687], [1.971, 7.885, 2.109], [1.949, 1.97, 3.515], [7.91, 1.981, 4.916], [7.887, 0.009, 6.237], [1.975, 7.888, 7.597], [1.974, 2.006, 8.986], [7.909, 1.98, 10.407], [7.883, 3.976, 0.711], [1.975, 3.984, 2.115], [1.974, 5.942, 3.493], [7.911, 5.931, 4.861], [0.024, 3.946, 6.243], [1.948, 3.984, 7.618], [1.97, 5.911, 8.978], [7.91, 5.935, 10.347], [3.953, 7.9, 0.692], [5.943, 7.886, 2.108], [5.967, 2.006, 3.493], [3.962, 1.956, 4.896], [3.985, 7.898, 6.257], [5.94, 7.887, 7.596], [5.938, 1.948, 8.979], [3.961, 1.984, 10.402], [3.988, 3.971, 0.717], [5.939, 3.985, 2.115], [5.941, 5.911, 3.472], [3.962, 5.959, 4.838], [3.931, 3.973, 6.264], [5.965, 3.983, 7.618], [5.943, 5.963, 8.972], [3.96, 5.93, 10.341], [0.004, 7.897, 11.785], [1.971, 7.885, 13.208], [1.949, 1.97, 14.614], [7.91, 1.981, 16.014], [7.883, 3.976, 11.81], [1.975, 3.984, 13.214], [1.974, 5.942, 14.592], [7.911, 5.931, 15.96], [3.953, 7.9, 11.791], [5.943, 7.886, 13.207], [5.967, 2.006, 14.591], [3.962, 1.956, 15.995], [3.988, 3.971, 11.815], [5.939, 3.985, 13.214], [5.941, 5.911, 14.57], [3.962, 5.959, 15.937], [0.022, 0.002, 17.341], [1.942, 7.897, 18.754], [1.864, 1.993, 19.991], [0.04, 1.993, 21.436], [0.132, 7.905, 22.726], [1.927, 7.874, 24.263], [1.868, 1.977, 25.549], [0.03, 2.006, 27.05], [0.042, 3.968, 17.365], [1.943, 3.97, 18.753], [1.957, 5.911, 20.112], [0.021, 5.916, 21.462], [0.026, 3.964, 22.824], [1.944, 3.99, 24.27], [1.948, 5.931, 25.688], [0.132, 5.928, 27.164], [3.937, 7.828, 17.468], [5.974, 7.876, 18.727], [6.052, 1.975, 20.017], [3.924, 1.989, 21.447], [3.81, 7.799, 22.859], [5.968, 0.067, 24.167], [6.062, 2.105, 25.64], [3.943, 1.998, 27.053], [3.922, 4.049, 17.492], [5.975, 3.992, 18.731], [5.958, 5.934, 20.139], [3.934, 5.906, 21.477], [3.942, 4.047, 22.956], [5.979, 3.905, 24.17], [5.939, 5.834, 25.798], [3.809, 5.924, 27.179], [0.022, 0.002, 28.424], [1.942, 7.897, 29.837], [1.864, 1.993, 31.074], [0.04, 1.993, 32.519], [0.042, 3.968, 28.448], [1.943, 3.97, 29.836], [1.957, 5.911, 31.195], [0.021, 5.916, 32.546], [3.937, 7.828, 28.551], [5.974, 7.876, 29.81], [6.052, 1.975, 31.1], [3.924, 1.989, 32.53], [3.922, 4.049, 28.575], [5.975, 3.992, 29.814], [5.958, 5.934, 31.222], [3.934, 5.906, 32.56]]}, "superlattice_after_relaxing": {"cell_A": [[7.914, 0.0, 0.0], [0.0, 7.914, 0.0], [0.0, 0.0, 33.273]], "symbols": ["Ge", "Ge", "Ge", "Si", "Si", "Ge", "Ge", "Ge", "Ge", "Ge", "Si", "Ge", "Si", "Si", "Si", "Ge", "Ge", "Ge", "Ge", "Ge", "Si", "Si", "Ge", "Ge", "Ge", "Si", "Si", "Ge", "Ge", "Ge", "Si", "Ge", "Ge", "Ge", "Ge", "Si", "Ge", "Ge", "Si", "Ge", "Ge", "Ge", "Ge", "Ge", "Ge", "Si", "Si", "Ge", "Si", "Si", "Si", "Si", "Si", "Si", "Si", "Si", "Si", "Si", "Si", "Si", "Si", "Si", "Si", "Si", "Si", "Si", "Si", "Sn", "Si", "Sn", "Si", "Sn", "Si", "Si", "Si", "Si", "Si", "Si", "Sn", "Si", "Si", "Si", "Si", "Si", "Si", "Si", "Si", "Si", "Si", "Si", "Si", "Sn", "Si", "Si", "Si", "Si"], "positions_A": [[-0.02, 7.917, 0.618], [1.941, 7.876, 2.086], [1.949, 1.969, 3.496], [7.911, 1.982, 4.912], [7.887, 0.019, 6.255], [1.978, 7.89, 7.61], [1.976, 2.005, 9.007], [7.911, 1.975, 10.436], [7.877, 3.966, 0.649], [1.95, 3.999, 2.108], [1.94, 5.947, 3.499], [7.914, 5.931, 4.906], [0.027, 3.937, 6.262], [1.95, 3.98, 7.634], [1.969, 5.91, 8.993], [7.912, 5.936, 10.373], [3.971, 7.795, 0.738], [5.969, 7.872, 2.123], [5.965, 2.012, 3.483], [3.96, 1.955, 4.891], [3.985, 7.896, 6.257], [5.937, 7.888, 7.608], [5.936, 1.945, 9.001], [3.959, 1.982, 10.425], [3.99, 4.086, 0.756], [5.961, 4.005, 2.112], [5.975, 5.909, 3.495], [3.958, 5.96, 4.823], [3.928, 3.975, 6.265], [5.963, 3.98, 7.633], [5.944, 5.964, 8.989], [3.959, 5.928, 10.362], [0.011, 7.893, 11.829], [1.983, 7.882, 13.264], [1.955, 1.978, 14.671], [7.902, 1.974, 16.059], [7.883, 3.975, 11.842], [1.98, 3.981, 13.249], [1.992, 5.927, 14.642], [7.897, 5.929, 15.959], [3.946, 7.9, 11.814], [5.931, 7.885, 13.232], [5.963, 1.996, 14.629], [3.974, 1.974, 16.064], [3.989, 3.967, 11.841], [5.935, 3.979, 13.247], [5.923, 5.912, 14.595], [3.976, 5.927, 16.021], [-0.011, -0.024, 17.363], [1.958, 7.876, 18.704], [1.861, 1.997, 19.923], [0.062, 1.993, 21.416], [0.144, 7.896, 22.696], [1.927, 7.871, 24.245], [1.866, 1.978, 25.526], [0.037, 2.011, 27.032], [-0.018, 3.968, 17.354], [1.957, 3.98, 18.662], [1.983, 5.898, 20.067], [0.031, 5.909, 21.417], [0.036, 3.967, 22.8], [1.944, 3.992, 24.254], [1.949, 5.932, 25.671], [0.142, 5.929, 27.154], [3.973, 7.9, 17.426], [5.963, 7.888, 18.748], [6.058, 1.971, 20.04], [3.904, 1.991, 21.422], [3.805, 7.801, 22.841], [5.974, 0.067, 24.142], [6.065, 2.107, 25.624], [3.937, 2.004, 27.034], [3.979, 3.959, 17.419], [5.963, 3.969, 18.748], [5.937, 5.928, 20.129], [3.93, 5.899, 21.471], [3.939, 4.042, 22.943], [5.984, 3.906, 24.15], [5.94, 5.834, 25.789], [3.8, 5.924, 27.169], [0.029, 0.011, 28.404], [1.937, 7.915, 29.838], [1.864, 1.979, 31.14], [-0.03, 1.987, 32.513], [0.058, 3.967, 28.442], [1.938, 3.967, 29.878], [1.95, 5.944, 31.211], [-0.013, 5.937, 32.536], [3.926, 7.834, 28.534], [5.973, 7.882, 29.768], [6.044, 1.985, 31.038], [3.982, 1.985, 32.539], [3.902, 4.049, 28.571], [5.973, 4.0, 29.769], [5.963, 5.939, 31.17], [3.968, 5.939, 32.517]]}, "run_times": ["r²SCAN+rVV10 relaxation of a strained layer in VASP, 2 runs (32 atoms): 1,511 to 3,006 s each on 16 vCPUs (AMD EPYC).", "r²SCAN and HSE06 levels of a strained layer in VASP, 2 runs (32 atoms): 1,026 to 2,160 s each on 16 vCPUs (AMD EPYC, Intel Xeon).", "r²SCAN levels of a strained layer, without and with spin–orbit coupling, in VASP, 2 runs (32 atoms): 592 to 593 s each on 16 vCPUs (AMD EPYC).", "r²SCAN relaxation of the superlattice in VASP (96 atoms): 1,271 s on 60 vCPUs (AMD EPYC)."]}